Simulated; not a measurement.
{"formula": "Fe2PdPt6", "space_group": "C2/m", "property": "electric field gradients and quadrupole couplings", "method": {"name": "r²SCAN", "program": "our DFT code", "known_error": "These runs use our DFT code's usual PAW data, as the ground state did."}, "notes": ["The gradients are for atoms at rest. Vzz is the tensor's principal value of largest size. A coupling is the size of eQVzz/h, for the isotope's tabulated quadrupole moment Q (Stone, IAEA, INDC(NDS)-0833, 2021). A site's number counts its element's sites in the structure's order.", "Spin–orbit coupling is left out, which can move the gradients at and beside Pt. In our tests it moved some heavy elements' by next to nothing, and Bi's in Bi₂Se₃ by over half.", "The gradients are those of the magnetic state, whose order, uneven filling of the orbitals or slight distortion can give a site a gradient or an asymmetry that the structure's symmetry forbids. Where it makes a site's atoms differ, the largest is given. An NQR line leaves out the hyperfine field of that order, which would split it.", "The remaining notes are on the crystal's structure and ground state.", "r²SCAN puts the magnetic metals Cr, Fe and Co too low in energy beside many of their compounds, so one that has been made can seem unstable, most of all where that element is among its competing phases.", "r²SCAN can give a metal moments that are too large, or that the real one lacks, and can choose the wrong order."], "caution": "Some of these results are doubtful; see the notes after them.", "values": {"sites": {"Fe": {"Vzz_1e21_V_per_m2": -1.46, "asymmetry": 0.25}, "Pd": {"Vzz_1e21_V_per_m2": -4.15, "asymmetry": 0.52, "isotope": "105Pd", "quadrupole_coupling_size_MHz": 66.2, "highest_NQR_line_MHz": 19.0}, "Pt1": {"Vzz_1e21_V_per_m2": 3.41, "asymmetry": 0.78, "Vzz_axis": "at 68° to its shortest bond (to Fe)"}, "Pt2": {"Vzz_1e21_V_per_m2": -3.4, "asymmetry": 0.79, "Vzz_axis": "at 47° to its shortest bond (to Pt)"}, "Pt3": {"Vzz_1e21_V_per_m2": 1.72, "asymmetry": 0.28, "Vzz_axis": "at 35° to its shortest bond (to Fe)"}}}, "structure": {"cell": {"a": 8.677, "b": 3.904, "c": 8.236, "beta": 108.35}, "sites": [["Fe", "4i", 0.3309, 0, 0.7788], ["Pd", "2a", 0, 0, 0], ["Pt", "4i", 0.0037, 0, 0.6718], ["Pt", "4i", 0.3304, 0, 0.4459], ["Pt", "4i", 0.3331, 0, 0.1088]], "relaxed_in": "r²SCAN", "starting_structure": "a calculated one from the Alexandria database"}, "ground_state": {"method": "r²SCAN", "program": "our DFT code", "energy_above_hull_meV_per_atom": 37, "magnetic_order": "ferromagnetic"}, "notes_on_the_results": {"notes": ["By Löwdin's projections in our DFT code, Pt1's d orbitals hold 9.01 electrons, and dxy + dx²−y² − (dxz + dyz)/2 − dz² is 0.00, with z along the axis of Vzz; Pt2's d orbitals hold 9.01 electrons, and dxy + dx²−y² − (dxz + dyz)/2 − dz² is −0.01, with z along the axis of Vzz; Pt3's d orbitals hold 9.03 electrons, and dxy + dx²−y² − (dxz + dyz)/2 − dz² is −0.11, with z along the axis of Vzz. These counts move charge from anions to cations, so they compare only between sites with like neighbours, and to about 0.03 electron. A positive imbalance makes Vzz more positive, but uneven p orbitals, which aren't counted, often outweigh it.", "The gradient at Pd, Pt1, Pt2 and Pt3 is what is left of large parts that cancel. In our repeats of gradients over 0.3 × 10²¹ V/m² that passed our other checks, our DFT code's and VASP's sizes differed by over a quarter at 3 of 36 sites of Pd.", "At Fe and Pd, a coarser mesh of k-points may change the gradient by up to a quarter, or by 0.04 × 10²¹ V/m² where it is small.", "We haven't compared a gradient at Pt1, Pt2 and Pt3 with measurement, so the known error doesn't cover it."]}, "run_times": {"this_property": ["Our DFT code, r²SCAN single point with electric field gradients (9 atoms, 3,456 k-points, spin-polarised): 5.0 min on 16 vCPUs (Intel Xeon).", "Our DFT code, r²SCAN single point with electric field gradients on a coarser k-mesh as a check (9 atoms, 1,512 k-points, spin-polarised): 2.0 min on 16 vCPUs (Intel Xeon).", "Our DFT code, r²SCAN single point (9 atoms, 784 k-points, spin-polarised): 37 s on 16 vCPUs (AMD EPYC).", "Together these used 2.0 vCPU-hours."]}}